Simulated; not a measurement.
{"fragment": "Ru(chd)(CO)3", "formula": "RuC9H8O3", "covered_by": "H*, 16 in the cell, or 10.1 a nm²", "abbreviations": {"chd": "1,3-cyclohexadiene, C6H8"}, "face": "Ru(0001)", "about": "Part of a network of reactions for the thermal atomic layer deposition of Ru on itself. The slab was cut from the crystal at rev-vdW-DF2's lattice (a = 2.711, c = 4.276 Å), and is 6.4 Å thick, with its lowest 50% of atoms held. In rev-vdW-DF2's tests of this slab with Cl, CO and an adatom, a finer k-mesh than the energies' moved an energy of adsorption by up to 0.01 eV (0.5%), a wider cell (where the site was the same) by 0.01 eV (0.6%), and more held layers by 0.07 eV (3.3%), where the percentages are of those energies' mean size.", "method": "Plane-wave PAW DFT in our DFT code. rev-vdW-DF2 made the structures and vibrations, from starts that learned potentials proposed, and r²SCAN+rVV10, optB88-vdW and RPBE are single points on those structures. optB88-vdW is close kin to rev-vdW-DF2, so their agreement shows little. RPBE has no dispersion, so it binds large fragments too weakly, to the slab and to each other. A star marks what is adsorbed. Energies are electronic, with no zero-point energy unless they say so. PET-MAD ran with D3 dispersion. The slab is Ru100, with its lowest 50 atoms held, in a cell of 1.59 nm² by 27.5 Å, with a dipole correction. Its k-mesh is 2×2 shifted for structures and 3×3 shifted for energies, which are extrapolated from a Gaussian smearing of 0.2 eV. Each energy had a search for lower electronic states. rev-vdW-DF2's also tested for a magnet, and the other methods have spin only where it found one. In a bond or a structure the slab's atoms are marked (s) and the layer's (l), and z is from the slab's highest atom under the layer alone. Atoms count as bonded within 1.22 times the sum of their covalent radii plus 0.1 Å, and hollows of different stacking aren't told apart. Wavenumbers are with the slab held still, so by the reduced mass the stretch of a bond to one of its atoms is too low, by up to about half where that atom is much the lighter. The layer is held still too, so the stretch of a heavy atom's bond to one of its light atoms can be several times too low. The layer's copies are spectators, and whatever the equation names is added to them. Every structure has that same count, which stay whole on the slab but are arranged anew, and its energy is taken against the layer alone, as its own search arranged it, which needn't be the lowest way. What is added can squeeze the spectators into the rest of a small cell, which can cost more than on a wide face at this coverage. Only a metal atom that is added, bare or in a complex, may bond to spectators, and not if one of its ligands is their like. Any other bond to one counts as another species, and so as another step. Whether such a layer would form, or last at a process's temperature, isn't tested here.", "the_layer_alone_in_rev-vdW-DF2": {"copies_by_their_bonds": {"H to 3 Ru": 16}}, "known_errors": ["Against 9 binding energies of H, O and small molecules on Ru, Rh and Ir, derived from measurements, the mean absolute error was 0.33 eV (29% of the mean size) in rev-vdW-DF2, 0.49 (43%) in r²SCAN+rVV10, 0.33 (29%) in optB88-vdW and 0.29 (25%) in RPBE. In rev-vdW-DF2, all of them were too strong. RPBE's error is mostly that of NH₃ and two alkanes, which it binds too weakly or not at all. In rev-vdW-DF2, 7 differences between them of over 0.2 eV (0.61 on average) were 25% off, and 100% had the right sign. So rev-vdW-DF2 missed our pass mark (0.2 eV and 25%, with differences under 50% off and 85% right in sign). Trends between faces are barely tested. No measured case had a halogen, a precursor or a large ligand, or was on Mo or a compound.", "In all 26 whole reactions that were checked against tabulated enthalpies (of metal halides, carbonyls and RuO₄), all four methods put the way from the gaseous precursor to the film too far uphill, by a mean 1.6 to 1.9 eV a molecule (47% to 57% of the mean size). Their spread doesn't show this error, and how it's shared among the steps is unknown.", "That check is of clean faces. Among spectators only two values were checked, water's binding among O on Ru and CO's barrier to burning among O on Rh (with 0.44 of a layer, against the measured 0.5), and the mean absolute error was 0.18 eV (20% of the mean size) in rev-vdW-DF2, 0.33 (37%) in r²SCAN+rVV10, 0.18 (21%) in optB88-vdW and 0.27 (30%) in RPBE. These are too few for a pass.", "A lower arrangement may exist. A fragment that is no step's reactant has seldom had such a start.", "Of 161 random states and tops on covered faces, a search twice as long from another seed found one lower by over 0.1 eV for 29 (18%), by 1.12 eV at most, and only a higher one for 25. It found one for 1 of the 2 that had none.", "In 14 random cases with no spin in the narrower cells, VASP's r²SCAN+rVV10 gave the saddles' heights over their two ends within 0.008 eV of this program's on average (1.0% of their mean size), and 0.04 eV at worst."], "search": "The learned potential PET-MAD relaxed 56 starts, and then 32 changes to the lowest. The starts brought the free molecule down onto the layer or into a hole in it, or took its poses from the clean face, so a lower form may lie behind a barrier. Another learned potential relaxed the lowest again. DFT relaxed 7 of the proposed structures.", "reaction": "Ru(chd)(CO)3(g) → Ru(chd)(CO)3*", "its_energy_eV": {"covered": {"rev-vdW-DF2": -3.13, "r²SCAN+rVV10": -3.73, "optB88-vdW": -2.85, "RPBE": -0.49, "range": "3.24 eV, 127% of their mean size (0.88 eV without RPBE)", "signs": "agree"}, "clean": {"rev-vdW-DF2": -3.74, "r²SCAN+rVV10": -4.39, "optB88-vdW": -3.45, "RPBE": -1.2}}, "rise_from_the_clean_face_eV": {"rev-vdW-DF2": 0.61, "r²SCAN+rVV10": 0.66, "optB88-vdW": 0.59, "RPBE": 0.71, "range": "0.12 eV, 19% of their mean size (0.07 eV without RPBE)", "signs": "agree"}, "entrance": "PET-MAD pressed the molecule through the layer onto the slab and lifted it off in several ways, and DFT relaxed only the highest point of the lowest one or two, with the height of its centre held and springs that keep its bonds from stretching far, which can raise it. A point whose layer then moved by over 0.8 Å is passed over, so the easiest way in may be lower. It lay 3.1 Å from the slab, and at -0.52 eV against the free molecule in rev-vdW-DF2. So no clear barrier over the gas was seen, but the potential may hide one further in.", "in_rev-vdW-DF2": {"bonded": "Ru to 3 Ru; C to 3 Ru (×3); O to 1 Ru (×3)", "bonded_on_the_clean_face": "Ru to 3 Ru; C to 3 Ru (×3); O to 1 Ru (×3)", "bonds_to_the_slab_Å": {"Ru1–Ru(s)": [2.75, 2.78, 2.79], "C16–Ru(s)": [2.21, 2.22, 2.27], "O17–Ru(s)": [2.16], "C18–Ru(s)": [2.12, 2.22, 2.38], "O19–Ru(s)": [2.15], "C20–Ru(s)": [2.15, 2.19, 2.28], "O21–Ru(s)": [2.15]}, "own_bonds_Å": {"Ru1–C2": 2.19, "Ru1–C4": 2.19, "C2–C4": 1.43, "Ru1–C6": 2.26, "C4–C6": 1.43, "C6–C8": 1.51, "C8–C11": 1.54, "Ru1–C14": 2.26, "C2–C14": 1.43, "C11–C14": 1.51, "Ru1–C16": 1.96, "C16–O17": 1.25, "Ru1–C18": 1.98, "C18–O19": 1.25, "Ru1–C20": 2.0, "C20–O21": 1.25}, "bader_charge_e": -1.31, "bader_charges_e": {"Ru1": 0.73, "C2": -0.1, "C4": -0.1, "C6": -0.1, "C8": 0.06, "C11": 0.06, "C14": -0.1, "C16": 0.41, "O17": -1.07, "C18": 0.37, "O19": -1.06, "C20": 0.35, "O21": -1.06}, "work_function_eV": {"the_layer_alone": 5.28, "with_it": 4.58}, "wavenumbers_cm-1": "54 74 77 97 104 119 144 153 156 191 257 296 301 305 312 332 360 371 387 404 418 424 442 517 523 539 548 617 622 781 820 834 853 877 918 930 979 1002 1004 1062 1111 1130 1171 1215 1254 1305 1328 1394 1398 1412 1416 1421 1441 1446 1464 2906 2919 2984 2994 3048 3051 3089 3101", "to_the_nearest_spectators_Å": ["O17–H(l) 2.36", "O19–H(l) 3.25", "O21–H(l) 3.29"], "structure_Å": "Ru1 0.00 0.00 2.39; C2 -0.20 0.97 4.34; H3 -0.71 1.93 4.36; C4 -0.93 -0.26 4.35; H5 -2.02 -0.27 4.38; C6 -0.15 -1.43 4.14; H7 -0.69 -2.35 3.90; C8 1.20 -1.59 4.80; H9 1.03 -1.95 5.83; H10 1.77 -2.38 4.29; C11 1.99 -0.27 4.79; H12 2.95 -0.40 4.27; H13 2.23 0.06 5.82; C14 1.20 0.83 4.12; H15 1.75 1.75 3.87; C16 1.54 -0.94 1.62; O17 2.55 -1.51 2.08; C18 -1.61 -0.83 1.59; O19 -2.59 -1.44 2.07; C20 -0.03 1.82 1.57; O21 0.02 2.97 2.06; Ru(s) 0.08 -1.59 0.10; Ru(s) -1.33 0.81 0.12; Ru(s) 1.45 0.80 0.16; Ru(s) 2.82 -1.58 -0.07; Ru(s) -2.69 -1.60 -0.07; Ru(s) 0.08 3.21 -0.07; H(l) 4.45 -2.52 1.09; H(l) -5.31 -0.02 1.02; H(l) -2.59 4.69 1.03"}, "run_times": ["a search for a fragment's layers with the learned potential PET-MAD (138 atoms): 2,236 s on 16 vCPUs (AMD EPYC).", "anneals by molecular dynamics, and relaxations with a learned potential, and not DFT (116 atoms): 110 s on one shared H100.", "relaxations with a learned potential, and not DFT, 2 runs (116 to 137 atoms): 1 to 2 s each on one shared H100.", "rev-vdW-DF2 relaxation of a slab in our DFT code, 12 runs (116 to 137 atoms): 65 to 1,372 s each on 16 vCPUs (AMD EPYC, Intel Xeon).", "rev-vdW-DF2 single point on a slab in our DFT code, with a search for lower electronic states, 5 runs (116 to 137 atoms): 39 to 1,396 s each on 16 vCPUs (AMD EPYC, Intel Xeon).", "a search for a fragment's poses with the learned potential PET-MAD (121 atoms): 662 s on 16 vCPUs (AMD EPYC).", "a search for a fragment's poses among spectators with the learned potential PET-MAD, 2 runs (137 atoms): 948 to 978 s each on 16 vCPUs (AMD EPYC).", "r²SCAN+rVV10 single point on a slab in our DFT code, with a search for lower electronic states, 3 runs (116 to 137 atoms): 326 to 918 s each on 16 vCPUs (AMD EPYC, Intel Xeon).", "optB88-vdW single point on a slab in our DFT code, with a search for lower electronic states, 3 runs (116 to 137 atoms): 124 to 488 s each on 16 vCPUs (AMD EPYC, Intel Xeon).", "RPBE single point on a slab in our DFT code, with a search for lower electronic states, 3 runs (116 to 137 atoms): 71 to 117 s each on 16 vCPUs (AMD EPYC).", "rev-vdW-DF2 force constants of an adsorbate by finite differences in our DFT code, 4 runs (137 atoms): 2,287 to 2,831 s each on 16 vCPUs (Intel Xeon).", "rev-vdW-DF2 relaxation with a molecule's height held in our DFT code, with the learned potential PET-MAD choosing the steps, 2 runs (137 atoms): 421 to 538 s each on 16 vCPUs (AMD EPYC).", "a run of our DFT code that needed more memory (137 atoms): 1,023 s on 16 vCPUs (AMD EPYC).", "rev-vdW-DF2 single point on a slab in our DFT code, with a search for lower electronic states (137 atoms): 384 s on 32 vCPUs (AMD EPYC)."]}